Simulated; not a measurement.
{"formula": "CsRhIrSb2", "space_group": "I-4m2", "property": "relaxed structure and formation energy", "method": {"name": "r²SCAN+rVV10", "program": "our DFT code"}, "notes": ["A learned potential took the relaxation's first steps, and DFT finished it. No distortion of lower symmetry was looked for, except any that an order of spins or orbitals brings, so the crystal may be unstable against one.", "The values with spin–orbit coupling rest on a further run, with no atom moved. All the others leave it out. In our tests on six compounds, our DFT code and VASP differed by 0.01 eV per atom on average in the coupling's effect on the formation energy.", "The hull is built from a list of measured and predicted phases of these elements, in the same method. Most of those were relaxed by a learned potential and then loosely by DFT, which in a few left the potential's cell as it was.", "In our tests the cohesive energies of 22 transition metals missed by 0.4 eV per atom on average, and a compound carries its elements' errors in proportion.", "The states at the Fermi level are averaged over about 0.1 eV.", "The formation energy is relative to bcc Cs, fcc Rh, fcc Ir and rhombohedral Sb.", "Our list of phases has no other structure of this formula, so none was compared."], "values": {"formation_energy_eV_per_atom": -0.474, "energy_above_hull_meV_per_atom": 0, "cohesive_energy_eV_per_atom": 4.43, "band_gap_eV": 0.0, "states_at_fermi_level_per_eV_per_atom": 0.28, "unenhanced_sommerfeld_coefficient_mJ_per_K2_per_mol_of_atoms": 0.65, "density_g_per_cm3": 8.17, "volume_Å3_per_atom": 27.29, "magnetic_order": "none", "formation_energy_with_spin_orbit_eV_per_atom": -0.464, "band_gap_with_spin_orbit_eV": 0.0, "states_at_fermi_level_with_spin_orbit_per_eV_per_atom": 0.28, "dimensions_of_bonding": 3, "is_polar": false, "nearest_neighbours_Å": {"Ir–Sb": 2.58, "Rh–Sb": 2.58, "Cs–Sb": 3.8}, "neighbours": {"Cs": "8 Sb at 3.80 Å and 4 Cs at 4.16 Å", "Rh": "4 Sb at 2.58 Å and 4 Ir at 2.94 Å", "Ir": "4 Sb at 2.58 Å and 4 Rh at 2.94 Å", "Sb": "2 Rh at 2.58 Å, 2 Ir at 2.58 Å and 4 Cs at 3.80 Å"}, "lowest_mixture_of_other_formulas": [{"formula": "CsRh2Sb2", "space_group": "I4/mmm", "share_of_atoms": 0.5, "formation_energy_eV_per_atom": -0.567, "structure_is_by_analogy": true}, {"formula": "Cs5Sb4", "space_group": "C2/m", "share_of_atoms": 0.18, "formation_energy_eV_per_atom": -0.626, "structure_is_by_analogy": true}, {"formula": "IrSb2", "space_group": "P2_1/c", "share_of_atoms": 0.18, "formation_energy_eV_per_atom": -0.43, "structure_is_from": "the Materials Project"}, {"formula": "Ir", "share_of_atoms": 0.14}], "energy_above_that_mixture_meV_per_atom": -1}, "structure": {"cell": {"a": 4.164, "c": 15.742}, "sites": [["Cs", "2a", 0, 0, 0], ["Rh", "2c", 0, 0.5, 0.25], ["Ir", "2d", 0, 0.5, 0.75], ["Sb", "4e", 0, 0, 0.3471]], "relaxed_in": "r²SCAN+rVV10", "before_relaxation": {"source": "a calculated one from the Open Quantum Materials Database", "space_group": "I-4m2", "cell": {"a": 4.222, "c": 15.924}, "sites": [["Cs", "2a", 0, 0, 0], ["Rh", "2c", 0, 0.5, 0.25], ["Ir", "2d", 0, 0.5, 0.75], ["Sb", "4e", 0, 0, 0.3463]]}}, "notes_on_the_results": {"notes": ["No lower state came from starting with parallel or opposed spins."], "on_the_method": {"known_error": "On compounds with a large volume per atom in our tests, it missed measured formation enthalpies by 0.06 eV per atom and volumes by 1.7% on average. Its competing phases and elements may have used any of our builds. Put on one zero, their energies agreed within 0.13 meV per atom in nine of ten, but about one magnetic run in fifty ended in another state."}}, "run_times": {"relaxation_and_ground_state": ["The learned potential PET-MAD, first guess at the structure, which DFT may not use (5 atoms): 11 s on 4 vCPUs (AMD EPYC).", "Our DFT code, r²SCAN+rVV10 single point, 8 runs: from 9 s (5 atoms, 288 k-points, light settings) to 30 s (10 atoms, 144 k-points, spin-polarised, light settings) on 4 vCPUs (Intel Xeon), summing to 2.5 min.", "Our DFT code, r²SCAN+rVV10 single point, 2 runs (10 atoms, 144 k-points, spin-polarised, light settings): 17 to 40 s each on 16 vCPUs (Intel Xeon).", "Our DFT code, r²SCAN+rVV10 relaxation (5 atoms, 400 k-points, 6 steps): 35 s on 4 vCPUs (Intel Xeon).", "Our DFT code, r²SCAN+rVV10 single point with band energies (5 atoms, 400 k-points, bands at 172 k-points): 40 s on 4 vCPUs (Intel Xeon).", "Our DFT code, r²SCAN+rVV10 single point with density of states (5 atoms, 147 k-points, 1,176-point k-mesh for the density of states): 21 s on 4 vCPUs (Intel Xeon).", "Our DFT code, r²SCAN+rVV10+SOC single point with density of states (5 atoms, 147 k-points, 1,176-point k-mesh for the density of states): 24 s on 16 vCPUs (Intel Xeon).", "Together these used 39 vCPU-minutes."]}}